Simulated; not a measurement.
{"formula": "Au2(Se2O5)(SeO3)2", "space_group": "C2/c", "property": "point defect", "of": {"defect": "Cl on O's site", "site": ["O", "8f", 0.1285, 0.0451, 0.7537]}, "method": {"name": "HSE06 supercell at one k-point, with the atoms held where r²SCAN left them after a search in PBEsol, and corrected for its size", "program": "VASP 6.6.1, with our DFT code for the band gap and the permittivities, and pydefect 0.10.1 for the correction"}, "notes": ["Only the nearest neighbours are listed, so longer bonds may be left out.", "The remaining notes are on the crystal's structure and ground state.", "In our tests on compounds of Rh, Ir, Pd, Pt or Au with oxygen or a halogen, the gap in r²SCAN was typically 30 to 50% narrower than HSE06's, which may itself be too wide."], "caution": "Some of these results are doubtful; see the notes after them.", "structure": {"cell": {"a": 20.503, "b": 4.189, "c": 13.412, "beta": 115.25}, "sites": [["Au", "4a", 0, 0, 0], ["Au", "4c", 0.25, 0.25, 0], ["Se", "8f", 0.0757, 0.2509, 0.2486], ["Se", "8f", 0.1675, 0.2377, 0.5877], ["O", "4e", 0, 0.0173, 0.25], ["O", "8f", 0.0342, 0.3575, 0.1096], ["O", "8f", 0.0966, 0.0102, 0.499], ["O", "8f", 0.1285, 0.0451, 0.7537], ["O", "8f", 0.1772, 0.4122, 0.4777], ["O", "8f", 0.2337, 0.0501, 0.1243]], "relaxed_in": "r²SCAN", "starting_structure": "a measured one from the Crystallography Open Database"}, "values": {"host_band_gap_eV": 2.98, "stable_charges": [1, 0], "further_charges_may_be_stable": true, "transition_levels": [{"charges": "+1/0", "above_valence_band_eV": 2.21, "below_conduction_band_eV": 0.77}]}, "ground_state": {"method": "r²SCAN", "program": "our DFT code", "energy_above_hull_meV_per_atom": 0, "magnetic_order": "none"}, "notes_on_the_results": {"notes": ["Charges from +1 to −1 were calculated, in a supercell of 102 atoms whose images lie 12.0 Å apart. There, at one mean-value k-point, away from Γ, VASP relaxed 13 defect structures with PBEsol, and then, with r²SCAN, the best at each charge that the defect held. A relaxation stops, often at its first step in the second functional, once it is predicted to gain under 4 meV more in the first or 8 meV in the second, and that gain is counted. One that runs out of steps may have up to 50 meV left. The size correction (after Kumagai and Oba) uses a static permittivity of 5.4 to 10.7 by axis. Of three sites it is on the one that is lowest at a charge of +1, by 0.11 and 0.89 eV in PBEsol. Its other charges were started only there, and on another site its levels may differ. Of the six sites that O has, only three were calculated.", "VASP then ran HSE06 on four of the defect's structures and on the perfect cell, with the atoms held. Those are the states that were stable in r²SCAN or might become so, and the hybrid hasn't tested any other charge. The valence-band top is the perfect cell's highest level, moved by r²SCAN's step from its k-point to the true top, and the gap of 3.0 eV is HSE06's by our DFT code. These values leave out spin–orbit coupling, which widens the ground state's gap by 0.05 eV.", "As the Fermi level rises through the gap, the defect's charge goes from +1 to 0. (+1/0) lies 2.21 eV above the valence-band top and 0.77 eV below the conduction-band bottom. No negative state was found to be stable in the gap (but no starting structure put a second electron into the first one's distortion).", "Counting from the valence-band top, the study from r²SCAN's energies, in the same gap, has (+1/0) at 1.94 eV. That study's energy at a charge of 0 isn't plain r²SCAN's, whose self-interaction tends to spread a carrier. The trapped electron's energy is taken from its orbital, as calculated in the same structure without that carrier. Not all of that study's levels are settled.", "At a charge of +1, it has 1 Se at 2.17 Å, where O had 1 Se at 1.63 Å, and lies 0.3 Å off the site. At a charge of 0, with one unpaired electron and 57% of the atoms' spin on one Au, it has 1 Se at 2.22 Å, where O had 1 Se at 1.63 Å, and lies 0.3 Å off the site.", "With self-interaction taken out, the study in r²SCAN traps an electron 1.04 eV from the conduction-band bottom, at a charge of 0. Methods can differ by half an eV or more on such a carrier, even on one structure.", "HSE06 often makes so wide a gap too narrow, by a few tenths of an eV or, in the widest, by over 2 eV, so levels may lie further from one edge or both than is given, and one just inside the true gap may be missed."], "on_the_method": {"known_error": "Twenty donors' levels were 0.13 eV from measured ones on average, but the eight deeper than 0.1 eV were 0.3 off and the worst 1.2."}}, "run_times": {"this_property": ["Our DFT code, r²SCAN single point (34 atoms, 24 k-points): 18 s on 4 vCPUs (AMD EPYC).", "Our DFT code, HSE06 single point with band energies (34 atoms, 24 k-points, bands at 3 k-points): 4.2 min on 32 vCPUs (AMD EPYC).", "Our DFT code, r²SCAN single point with band energies (34 atoms, 48 k-points, bands at 4 k-points): 16 s on 16 vCPUs (AMD EPYC).", "Our DFT code, r²SCAN DFPT Γ-point phonons, permittivity and Born charges with their ground state (34 atoms, 40 k-points, further k-points of its own for the field's response): 3.6 min on 16 vCPUs (AMD EPYC).", "pydefect, finite-size charge corrections, 20 runs: 2 to 4 s each on 4 vCPUs, summing to 50 s.", "Its runs, timed or not, include those on the perfect crystal, and the semilocal search for the defect's structures."]}}